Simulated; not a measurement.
{"formula": "LaPO4", "space_group": "P6_222", "property": "Seebeck coefficient against doping and temperature", "of": {"carriers": "electrons"}, "method": {"name": "Boltzmann equation at a constant relaxation time, on r²SCAN's bands with spin–orbit coupling", "program": "The DFT code and BoltzTraP2 26.3.1", "known_error": "In our only tests with gaps over 1 eV in r²SCAN, on three oxides and TiCoSb, whose gaps reach 2.2 eV, it fell short of all 14 measured coefficients, typically by a third."}, "notes": ["BoltzTraP2 interpolated the bands from 20 k-points that symmetry leaves distinct, and misses further points near the edges by about 3 meV.", "Each mass is that of one parabolic band with as many electrons and the same conductivity or Seebeck coefficient.", "The values without an axis are for grains of all orientations side by side.", "While one sign of carrier conducts, the coefficient depends on how the relaxation time changes with energy, and not on its length. The second set of values has scattering in proportion to the density of states, which in doped crystals missed measurements by more, nearly always falling short, and sometimes had the wrong sign.", "Doping only moves the Fermi level in the static crystal's bands, which is crude at 10²¹ per cm³. Phonon drag and polarons are left out, and whether the crystal can be so doped or so heated isn't calculated.", "The remaining notes are on the crystal's structure and ground state.", "A real form can lie above another if it is made at high pressure or temperature. DFT can also misrank two forms, as r²SCAN puts rutile above anatase, and hcp Co above bcc.", "The gap in r²SCAN is typically 20 to 30% too narrow, by our tests."], "caution": "Some of these results are doubtful; see the notes after them.", "values": {"net_doping_per_cm3": [1e+18, 1e+19, 1e+20, 1e+21], "seebeck_coefficient_microvolt_per_K": {"300 K": [-860, -661, -463, -265], "600 K": [-922, -724, -525, -327], "900 K": [-953, -754, -556, -357]}, "seebeck_coefficient_with_scattering_by_density_of_states_microvolt_per_K": {"300 K": [-834, -636, -438, -242], "600 K": [-928, -730, -531, -335], "900 K": [-966, -768, -570, -372]}, "seebeck_coefficient_by_axis_microvolt_per_K": {"a": {"300 K": [-859, -661, -463, -266], "600 K": [-929, -731, -533, -335], "900 K": [-962, -763, -565, -366]}, "c": {"300 K": [-860, -661, -463, -265], "600 K": [-914, -716, -517, -319], "900 K": [-942, -744, -545, -346]}}, "conductivity_over_relaxation_time_1e18_per_ohm_m_s": {"300 K": [0.00013, 0.0013, 0.013, 0.12], "600 K": [7.2e-05, 0.00072, 0.0072, 0.07], "900 K": [5.2e-05, 0.00052, 0.0052, 0.051]}, "conductivity_over_relaxation_time_by_axis_1e18_per_ohm_m_s": {"a": {"300 K": [0.0001, 0.001, 0.01, 0.094], "600 K": [5.6e-05, 0.00056, 0.0056, 0.055], "900 K": [4.2e-05, 0.00042, 0.0042, 0.042]}, "c": {"300 K": [0.0002, 0.002, 0.02, 0.18], "600 K": [0.0001, 0.001, 0.01, 0.1], "900 K": [7.2e-05, 0.00072, 0.0071, 0.07]}}, "fermi_level_above_the_conduction_band_bottom_eV": {"300 K": [-0.22, -0.16, -0.1, -0.04], "600 K": [-0.49, -0.37, -0.25, -0.13], "900 K": [-0.77, -0.59, -0.41, -0.23]}, "conductivity_mass_in_electron_masses": {"300 K": [210, 210, 210, 230], "600 K": [390, 390, 390, 400], "900 K": [540, 540, 540, 550]}, "seebeck_mass_in_electron_masses": {"300 K": [17, 17, 17, 17], "600 K": [14, 14, 14, 14], "900 K": [12, 12, 12, 12]}, "highest_power_factor_over_relaxation_time_1e10_W_per_m_K2_s": {"300 K": 0.87, "600 K": 0.75, "900 K": 0.65}, "doping_at_that_power_factor_per_cm3": {"300 K": 1e+21, "600 K": 1e+21, "900 K": 1e+21}, "seebeck_coefficient_at_that_power_factor_microvolt_per_K": {"300 K": -265, "600 K": -327, "900 K": -357}, "gap_of_these_bands_eV": 5.52}, "structure": {"cell": {"a": 7.239, "c": 6.464}, "sites": [["La", "3c", 0.5, 0, 0], ["P", "3d", 0.5, 0, 0.5], ["O", "12k", 0.136, 0.4477, 0.3121]], "relaxed_in": "r²SCAN", "starting_structure": "a calculated one from the Materials Project"}, "ground_state": {"method": "r²SCAN", "program": "dft", "energy_above_hull_meV_per_atom": 36, "magnetic_order": "none"}, "notes_on_the_results": {"notes": ["The electrons are so heavy that they may hop rather than move in bands, which the calculation assumes.", "The bands have a gap of 5.52 eV, against a gap of 5.56 eV without spin–orbit coupling. r²SCAN puts empty f bands too low and filled ones too high, so these results would be unreliable if the narrow f bands of La lay near a band edge, which this calculation doesn't tell.", "Within 0.3 eV of their bottom, the conduction bands have minima at A (one valley), at Γ (one valley, 0.03 eV higher), at A (one valley, 0.04 eV higher), at Γ (one valley, in one spin–orbit branch, 0.05 eV higher) and further off at other points. Valleys with a barrier of under 15 meV between them count as one. Where the coupling parts the spins, a valley that is named for a point may lie beside it.", "The highest power factor is sought among the dopings of 10¹⁷ to 10²¹ per cm³ that give the coefficient the carriers' own sign, and leave the Fermi level within 0.5 eV of the gap. At 300, 600 and 900 K it is still rising at one of those limits.", "The remaining notes are on the crystal's structure and ground state.", "The crystal lies 36 meV per atom above another structure of this formula, a measured one (COD 9001647) in space group P2_1/c."]}, "run_times": {"this_property": ["r²SCAN+SOC single point with band energies, 2 runs (18 atoms, 4×4×4 k-mesh): 17 s (bands at 36 k-points) and 31 s (bands at 20 k-points) on 16 vCPUs.", "BoltzTraP2, band interpolation and Boltzmann transport (18 atoms, 56 bands, 20 irreducible k-points): 14 s on 4 vCPUs (AMD EPYC).", "BoltzTraP2, band interpolation and search for valleys (18 atoms, 56 bands, 20 irreducible k-points): 5 s on 4 vCPUs (AMD EPYC).", "Together these used 14 vCPU-minutes."]}}